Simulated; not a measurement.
{"formula": "Ir2Al5", "space_group": "Cccm", "property": "Bader charges", "method": {"name": "r²SCAN, with Bader's analysis of the density", "program": "our DFT code", "known_error": "In our tests on over 100 crystals, our DFT code's and VASP's mean charges of an element differed by 0.01 e in the median, and by about 0.3 e at most, in perchlorates, where our DFT code's match a calculation with all the electrons."}, "notes": ["Sites are numbered by element in the order of the structure's list, and are given only where an element's atoms differ by 0.05 e or more.", "A Bader charge is not an oxidation state: in a salt it's usually smaller, and in an alloy it also counts how the atoms share the space.", "Our own script averages the atoms' charges, and gives any maximum of the density on a bond between two like atoms of a non-metal or metalloid to those atoms.", "Electrons between the atoms, as in an electride, count as an atom's unless the density has a maximum there.", "The values leave out spin–orbit coupling."], "caution": "The crystal's structure or ground state is in some doubt; see the notes after the results.", "values": {"mean_charges_e": {"Ir": -4.73, "Al": 1.89}, "charges_of_unlike_sites_e": {"Al1": 2.04, "Al2": 1.86, "Al3": 1.85}, "mean_basin_volumes_Å3": {"Ir": 35.5, "Al": 6.7}}, "structure": {"cell": {"a": 6.457, "b": 12.117, "c": 5.343}, "sites": [["Ir", "8l", 0.2405, 0.3742, 0], ["Al", "4a", 0, 0, 0.25], ["Al", "8h", 0, 0.2356, 0.25], ["Al", "8l", 0.1497, 0.5777, 0]], "relaxed_in": "r²SCAN", "starting_structure": "a calculated one from the Alexandria database"}, "ground_state": {"method": "r²SCAN", "program": "our DFT code", "energy_above_hull_meV_per_atom": 58, "magnetic_order": "none"}, "notes_on_the_results": {"notes": ["The remaining notes are on the crystal's structure and ground state.", "The crystal lies 58 meV per atom above another structure of this formula, one built by analogy with a form of Rh₂Al₅, in space group P6_3/mmc."]}, "run_times": {"this_property": ["Our DFT code, r²SCAN single point with Bader charges (14 atoms, 420 k-points): 13 s on 16 vCPUs (AMD EPYC)."]}}